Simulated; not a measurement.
{"formula": "C5H11Cl3GaN", "space_group": "P-1", "property": "band gap under pressure", "method": {"name": "r²SCAN+rVV10, from cells of slightly less and more volume with the shape and atoms relaxed, at 0 K", "program": "dft", "known_error": "In our tests of r²SCAN on nine mostly stiff crystals without moments, the gap's dE/d ln V was on average 1.0 eV from the measured one and its dE/dP 7 meV per GPa, though a soft crystal's error per GPa can be many times that."}, "notes": ["Its molecules, chains or layers are only weakly bound to one another, so the modulus, and any slope per GPa, is rough.", "The remaining notes are on the crystal's structure and ground state.", "In a crystal of molecules, the gap in r²SCAN+rVV10 was typically 35 to 45% narrower than by G₀W₀ in our tests."], "caution": "Some of these results are doubtful; see the notes after them.", "values": {"gap_slope_with_pressure_meV_per_GPa": 28.7, "gap_slope_with_log_volume_eV": -0.28, "least_direct_gap_slope_with_log_volume_eV": -0.68, "hydrostatic_bulk_modulus_GPa": 9.9}, "structure": {"cell": {"a": 6.586, "b": 8.234, "c": 9.187, "alpha": 83.26, "beta": 82.33, "gamma": 80.23}, "sites": [["N", "2i", 0.1805, 0.39, 0.297], ["H", "2i", 0.0774, 0.6489, 0.7983], ["H", "2i", 0.0749, 0.0763, 0.313], ["H", "2i", 0.1177, 0.3467, 0.3994], ["H", "2i", 0.0819, 0.0731, 0.1208], ["H", "2i", 0.1509, 0.3618, 0.0775], ["H", "2i", 0.3588, 0.8747, 0.7055], ["H", "2i", 0.4167, 0.1083, 0.4189], ["H", "2i", 0.4214, 0.939, 0.2127], ["H", "2i", 0.4638, 0.4011, 0.3737], ["H", "2i", 0.475, 0.3948, 0.1806], ["H", "2i", 0.4499, 0.1106, 0.0829], ["Ga", "2i", 0.0971, 0.6336, 0.2741], ["C", "2i", 0.09, 0.3112, 0.187], ["C", "2i", 0.147, 0.1242, 0.2056], ["C", "2i", 0.3816, 0.0731, 0.1946], ["C", "2i", 0.4112, 0.3422, 0.2883], ["C", "2i", 0.4718, 0.1551, 0.3063], ["Cl", "2i", 0.2065, 0.7289, 0.4556], ["Cl", "2i", 0.2383, 0.315, 0.706], ["Cl", "2i", 0.2466, 0.7127, 0.0602]], "relaxed_in": "r²SCAN+rVV10", "starting_structure": "a measured one from the Crystallography Open Database"}, "ground_state": {"method": "r²SCAN+rVV10", "program": "dft", "energy_above_hull_meV_per_atom": 58, "band_gap_eV": 5.67, "magnetic_order": "none"}, "notes_on_the_results": {"notes": ["With 2% less and more volume (steps of 0.02 in ln V), and the shape and atoms relaxed, the pressure changes by +0.22 and −0.18 GPa, which is a bulk modulus of 9.9 GPa. Each 1% of volume changes a by 0.39%, b by 0.34% and c by 0.28%, and the angles too.", "The r²SCAN+rVV10 gap changes by +6 meV when squeezed and by −5 meV when stretched, so dE/d ln V is −0.28 eV and dE/dP is 28.7 meV per GPa.", "The least direct gap changes by +14 meV when squeezed and by −13 meV when stretched, so its dE/d ln V is −0.68 eV and its dE/dP is 68.7 meV per GPa.", "A slope of under 1 eV in the volume is within the method's error, so even its sign is unsure."]}, "run_times": {"this_property": ["r²SCAN+rVV10 relaxation in a fixed cell, 11 runs (42 atoms, 84 k-points): from 15 s (3 steps) to 1.8 min (7 steps) on 16 vCPUs, summing to 11 min.", "r²SCAN+rVV10 single point with band energies, 3 runs (42 atoms, 24 k-points, bands at 82 k-points): 10 to 32 s each on 16 vCPUs, summing to 57 s.", "Together these used 3.1 vCPU-hours."]}}